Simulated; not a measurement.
{"formula": "CsTaPS6", "space_group": "P2_1/c", "property": "refractive index and optical absorption", "method": {"name": "r²SCAN+rVV10 by independent particles, moved to HSE06's gap, without excitons, local fields, phonons or spin–orbit coupling", "program": "dft", "known_error": "In our tests on 54 crystals with direct gaps over 1.2 eV, it missed the refractive index measured below the gap by 3% on average, while Abbe numbers were about a quarter too high, and absorption near the edge was often only half the measured."}, "notes": ["The onsets share the error of HSE06's gap. In our tests on 150 semiconductors to which it gave 1 to 4 eV, HSE06 missed the measured gap by 0.3 eV on average, and was up to about 1 eV too narrow in ionic ones.", "Coordinates of k are in the reciprocal axes of the conventional cell.", "The remaining notes are on the crystal's structure and ground state.", "The gap in r²SCAN+rVV10 is typically 20 to 30% too narrow, by our tests."], "values": {"refractive_index_at_long_wavelengths": 2.38, "electronic_permittivity": 5.65, "refractive_index_at_589_nm": 2.58, "refractive_index_at_589_nm_by_polarisation": {"along b": 2.44, "nearly perpendicular to the ab plane": 2.56, "at 10° from a": 2.72}, "birefringence_at_long_wavelengths": 0.178, "birefringence_at_589_nm": 0.276, "abbe_number": null, "onset_of_direct_absorption_at_1_per_μm_eV": 2.64, "onset_above_band_gap_eV": 0.1, "onset_of_direct_absorption_at_10_per_μm_eV": 2.8, "direct_absorption_at_589_nm_per_μm": 0, "efficiency_of_an_ideal_solar_cell_0.5_μm_thick_by_direct_absorption_percent": 9.7}, "structure": {"cell": {"a": 8.804, "b": 12.421, "c": 17.436, "beta": 99.22}, "sites": [["Cs", "4e", 0.1627, 0.0657, 0.1809], ["Cs", "4e", 0.3064, 0.1175, 0.7814], ["Ta", "4e", 0.161, 0.6818, 0.1372], ["Ta", "4e", 0.4085, 0.7395, 0.0087], ["P", "4e", 0.2196, 0.2437, 0.9932], ["P", "4e", 0.295, 0.7363, 0.3221], ["S", "4e", 0.0158, 0.5445, 0.1574], ["S", "4e", 0.0419, 0.1772, 0.9156], ["S", "4e", 0.1048, 0.705, 0.7506], ["S", "4e", 0.1439, 0.1906, 0.5835], ["S", "4e", 0.1549, 0.6327, 0.997], ["S", "4e", 0.2463, 0.6368, 0.4075], ["S", "4e", 0.3377, 0.6517, 0.6007], ["S", "4e", 0.3415, 0.5696, 0.0709], ["S", "4e", 0.3464, 0.1509, 0.4358], ["S", "4e", 0.3865, 0.1277, 0.0211], ["S", "4e", 0.3971, 0.6538, 0.2413], ["S", "4e", 0.4279, 0.645, 0.8763]], "relaxed_in": "r²SCAN+rVV10", "starting_structure": "a measured one from the Crystallography Open Database"}, "ground_state": {"method": "r²SCAN+rVV10", "program": "dft", "energy_above_hull_meV_per_atom": 0, "magnetic_order": "none"}, "notes_on_the_results": {"notes": ["Every transition is moved up by 0.61 eV, which makes the least direct gap 2.59 eV, as in HSE06. The band gap in HSE06 is 2.54 eV, and without phonons nothing is absorbed between the two.", "The transition across r²SCAN+rVV10's least direct gap, at a point near k = (0.4, 0, −0.36), is weak: its Kane energy 2|p|²/m is 0.02 eV, as a mean over polarisations. That is summed over the 2 transitions within about 0.03 eV of the lowest. The first transition at that point whose mean Kane energy is 1 eV or more lies 0.43 eV higher.", "Some polarisation reaches 1 per μm at 2.62 eV, and at 2.70 eV all of them do, a spread of 0.09 eV. The first polarisation lies at 38° from a and the last along b, 90° apart.", "Up to 10 eV, the mean ε₂, smoothed by 0.1 eV, has a peak of 5.8 at 7.1 eV.", "The mean index rises by 0.2664 from 656 to 486 nm, for an Abbe number of 5.9, which doesn't count, since the crystal absorbs at or near those wavelengths.", "Sunlight (AM1.5G) offers 5.8 mA/cm² above the band gap of 2.54 eV, of which a film 500 nm thick on a mirror, with no reflection at its front, absorbs 4.7 by direct transitions. With only the radiative loss of a perfect absorber with that gap, a film's efficiency would be 9.7%."]}, "run_times": {"this_property": ["HSE06 single point with band energies (72 atoms, 4 k-points, bands at 2 k-points): 90 s on 32 vCPUs (Intel Xeon).", "r²SCAN+rVV10 single point with independent-particle optics (72 atoms, 12 k-points, 6-point k-mesh for the optics, 628 bands, k·p interpolation between the k-points): 3.7 min on 16 vCPUs (Intel Xeon).", "r²SCAN+rVV10 single point with independent-particle optics (72 atoms, 12 k-points, 1 k-point for the optics, 165 empty bands): 2.2 min on 16 vCPUs (Intel Xeon).", "Together these used 2.4 vCPU-hours."]}}